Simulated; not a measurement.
{"formula": "Bi2NiInO6", "space_group": "Pc", "property": "electric field gradients and quadrupole couplings", "method": {"name": "r²SCAN+U (U = 2.4 eV on Ni)", "program": "our DFT code", "known_error": "In our tests on 74 crystals, none a known magnet or with a U, 83 quadrupole couplings lay typically 10% from the measured ones, but small ones can be far off, and in four salts with nearly degenerate d orbitals Fe's Mössbauer splittings were mostly 1.6 to 3 times too large."}, "notes": ["The gradients are for atoms at rest. Vzz is the tensor's principal value of largest size. A coupling is the size of eQVzz/h, for the isotope's tabulated quadrupole moment Q (Stone, IAEA, INDC(NDS)-0833, 2021, and for Bi arXiv:2503.19488). A site's number counts its element's sites in the structure's order. The gradients are calculated with harder PAW data than usual, which can change the gradients at elements other than Bi by about a tenth.", "Spin–orbit coupling is left out, which can move the gradients at and beside Bi and In. In our tests it moved some heavy elements' by next to nothing, and Bi's in Bi₂Se₃ by over half.", "The gradient at Ni is less sure than the known error says. In our repeats of gradients over 0.3 × 10²¹ V/m² that passed our other checks, our DFT code's and VASP's sizes differed by over a quarter at 17 of 48 sites of Ni and 12 of 44 of Ir, against 4% of all others.", "The gradients are those of the magnetic state, whose order, uneven filling of the orbitals or slight distortion can give a site a gradient or an asymmetry that the structure's symmetry forbids. Where it makes a site's atoms differ, the largest is given. An NQR line leaves out the hyperfine field of that order, which would split it.", "The remaining notes are on the crystal's structure and ground state.", "In our tests on oxides of divalent Mn or Ni, the gap in r²SCAN with a U was mostly too narrow, by up to 1.8 eV.", "r²SCAN+U can choose the wrong magnetic order, or give one to a crystal that really has none."], "caution": "Some of these results are doubtful; see the notes after them.", "values": {"sites": {"Bi1": {"Vzz_1e21_V_per_m2": -9.27, "asymmetry": 0.31, "Vzz_axis": "at 38° to its shortest bond (to O)", "isotope": "209Bi", "quadrupole_coupling_size_MHz": 94.6, "highest_NQR_line_MHz": 15.6}, "Bi2": {"Vzz_1e21_V_per_m2": 17.1, "asymmetry": 0.03, "Vzz_axis": "at 80° to its shortest bond (to O)", "isotope": "209Bi", "quadrupole_coupling_size_MHz": 174, "highest_NQR_line_MHz": 29.1}, "Ni": {"Vzz_1e21_V_per_m2": -1.99, "asymmetry": 0.84, "isotope": "61Ni", "quadrupole_coupling_size_MHz": 7.79, "highest_NQR_line_MHz": 4.33}, "In": {"Vzz_1e21_V_per_m2": -4.93, "asymmetry": 0.54, "isotope": "115In", "quadrupole_coupling_size_MHz": 92.0, "highest_NQR_line_MHz": 15.0}, "O1": {"Vzz_1e21_V_per_m2": -1.89, "asymmetry": 0.77, "isotope": "17O", "quadrupole_coupling_size_MHz": 1.17, "highest_NQR_line_MHz": 0.322}, "O2": {"Vzz_1e21_V_per_m2": -5.02, "asymmetry": 0.74, "isotope": "17O", "quadrupole_coupling_size_MHz": 3.11, "highest_NQR_line_MHz": 0.858}, "O3": {"Vzz_1e21_V_per_m2": -3.03, "asymmetry": 0.75, "isotope": "17O", "quadrupole_coupling_size_MHz": 1.88, "highest_NQR_line_MHz": 0.517}, "O4": {"Vzz_1e21_V_per_m2": -6.85, "asymmetry": 0.75, "isotope": "17O", "quadrupole_coupling_size_MHz": 4.24, "highest_NQR_line_MHz": 1.17}, "O5": {"Vzz_1e21_V_per_m2": 3.49, "asymmetry": 0.65, "isotope": "17O", "quadrupole_coupling_size_MHz": 2.16, "highest_NQR_line_MHz": 0.606}, "O6": {"Vzz_1e21_V_per_m2": 6.78, "asymmetry": 0.96, "isotope": "17O", "quadrupole_coupling_size_MHz": 4.2, "highest_NQR_line_MHz": 1.12}}}, "structure": {"cell": {"a": 5.467, "b": 5.913, "c": 9.606, "beta": 124.46}, "sites": [["Bi", "2a", 0, 0.1953, 0], ["Bi", "2a", 0.4476, 0.2959, 0.4679], ["Ni", "2a", 0.714, 0.2549, 0.2253], ["In", "2a", 0.2167, 0.2475, 0.729], ["O", "2a", 0.0796, 0.0822, 0.2632], ["O", "2a", 0.3399, 0.4296, 0.1813], ["O", "2a", 0.4381, 0.0315, 0.6442], ["O", "2a", 0.6042, 0.3005, 0.9833], ["O", "2a", 0.8325, 0.1877, 0.4674], ["O", "2a", 0.9456, 0.4255, 0.7933]], "relaxed_in": "r²SCAN+U (U = 2.4 eV on Ni)", "starting_structure": "a calculated one from the Alexandria database"}, "ground_state": {"method": "r²SCAN+U", "program": "our DFT code", "energy_above_hull_meV_per_atom": 81, "magnetic_order": "antiferromagnetic"}, "notes_on_the_results": {"notes": ["By Löwdin's projections, Bi1's p orbital along the axis of Vzz holds 0.55 electrons, and the two across it 0.55 each on average; Bi2's p orbital along the axis of Vzz holds 0.52 electrons, and the two across it 0.55 each on average. These counts move charge from anions to cations, so they compare only between sites with like neighbours, and to about 0.03 electron. In our tests an imbalance of under 0.2 electron followed the gradient poorly.", "Where the asymmetry is near 1, Vzz's sign and axis say little.", "The remaining notes are on the crystal's structure and ground state.", "The crystal's relaxation began in space group P2_1/c with 20 atoms in the primitive cell, and didn't keep that symmetry.", "Against the structure on which the magnetic orders were first compared, the lowest one's relaxation shifts atoms by up to 0.18 Å.", "The electrons with a U may settle in several states, and this is the lowest that a search found in this cell."]}, "run_times": {"this_property": ["Our DFT code, r²SCAN+U single point with electric field gradients (40 atoms, 180 k-points, spin-polarised, 800 eV cutoff): 36 min on 32 vCPUs (AMD EPYC).", "Our DFT code, r²SCAN+U single point (40 atoms, 180 k-points, spin-polarised): 26 min on 16 vCPUs (AMD EPYC).", "Together these used 26 vCPU-hours."]}}